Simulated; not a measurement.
{"formula": "CdAl2Se2S2", "space_group": "C2", "property": "electric field gradients and quadrupole couplings", "method": {"name": "r²SCAN", "program": "dft", "known_error": "In our tests on 74 crystals, 83 quadrupole couplings of various elements lay typically 10% from the measured ones, and within 25% four times in five, though small ones can be far off."}, "notes": ["The gradients are for atoms at rest. Vzz is the tensor's principal value of largest size. A coupling is the size of eQVzz/h, for the isotope's tabulated quadrupole moment Q (Stone, IAEA, INDC(NDS)-0833, 2021). A site's number counts its element's sites in the structure's order.", "The remaining notes are on the crystal's structure and ground state.", "The gap in r²SCAN is typically 20 to 30% too narrow, by our tests."], "structure": {"cell": {"a": 7.986, "b": 10.451, "c": 5.659, "beta": 133.74}, "sites": [["Cd", "2a", 0, 0, 0], ["Al", "2a", 0, 0.5003, 0], ["Al", "2b", 0, 0.7408, 0.5], ["Se", "4c", 0.2263, 0.359, 0.4625], ["S", "4c", 0.2148, 0.6293, 0.9739]], "relaxed_in": "r²SCAN", "starting_structure": "a calculated one from the Open Quantum Materials Database"}, "values": {"sites": {"Cd": {"Vzz_1e21_V_per_m2": 4.14, "asymmetry": 0.69}, "Al1": {"Vzz_1e21_V_per_m2": 0.57, "asymmetry": 0.03, "Vzz_axis": "at 76° to its shortest bond (to S)", "isotope": "27Al", "quadrupole_coupling_size_MHz": 2.02, "highest_NQR_line_MHz": 0.607}, "Al2": {"Vzz_1e21_V_per_m2": -0.38, "asymmetry": 0.76, "Vzz_axis": "at 31° to its shortest bond (to S)", "isotope": "27Al", "quadrupole_coupling_size_MHz": 1.36, "highest_NQR_line_MHz": 0.374}, "Se": {"Vzz_1e21_V_per_m2": -13.2, "asymmetry": 0.38}, "S": {"Vzz_1e21_V_per_m2": -7.47, "asymmetry": 0.28, "isotope": "33S", "quadrupole_coupling_size_MHz": 12.5, "highest_NQR_line_MHz": 6.35}}}, "ground_state": {"method": "r²SCAN", "program": "dft", "energy_above_hull_meV_per_atom": 4, "magnetic_order": "none"}, "notes_on_the_results": {"notes": ["By Löwdin's projections, Al1's p orbital along the axis of Vzz holds 0.55 electrons, and the two across it 0.54 each on average; Al2's p orbital along the axis of Vzz holds 0.54 electrons, and the two across it 0.56 each on average. These counts move charge from anions to cations, so they compare only between sites with like neighbours, and to about 0.03 electron. In our tests an imbalance of under 0.2 electron followed the gradient poorly."]}, "run_times": {"this_property": ["r²SCAN single point with electric field gradients (7 atoms, 245 k-points): 13 s on 4 vCPUs (AMD EPYC).", "r²SCAN single point (7 atoms, 245 k-points): 18 s on 4 vCPUs (AMD EPYC).", "Together these used 2.1 vCPU-minutes."]}}